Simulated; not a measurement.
{"formula": "CsGdHgSe3", "space_group": "Cmcm", "property": "relaxed structure and ground state", "method": {"name": "AM05", "program": "VASP 6.6.1", "in_general": "The crystal is relaxed with density functional theory in VASP, a plane-wave PAW code, using AM05, a GGA functional, with spin. DFT starts from a learned potential's guess (PET-MAD or PET-OMat) where that lies near the starting structure, and from the starting structure too where the guess goes far. A few collinear magnetic orders are tried wherever a moment survives, and the relaxation keeps the starting symmetry unless such an order lowers it. All this is at 0 K, for perfectly ordered crystals, without zero-point energy, spin–orbit coupling, a Hubbard U or long-range dispersion forces. VASP gives the energies, forces and stresses, and our own optimiser moves the atoms and the cell, with the stress corrected for the finite cutoff."}, "structure": {"cell": {"a": 4.279, "b": 16.18, "c": 11.042}, "sites": [["Cs", "4c", 0, 0.2534, 0.25], ["Gd", "4a", 0, 0, 0], ["Hg", "4c", 0, 0.5406, 0.25], ["Se", "4c", 0, 0.9371, 0.25], ["Se", "8f", 0, 0.3816, 0.5445]], "relaxed_in": "AM05", "starting_structure": "a measured one from the Crystallography Open Database", "before_relaxation": {"space_group": "Cmcm", "cell": {"a": 4.276, "b": 15.877, "c": 11.114}, "sites": [["Cs", "4c", 0, 0.2566, 0.25], ["Gd", "4a", 0, 0, 0], ["Hg", "4c", 0, 0.546, 0.25], ["Se", "4c", 0, 0.9392, 0.25], ["Se", "8f", 0, 0.3772, 0.544]]}}, "values": {"volume_Å3_per_atom": 31.85, "density_g_per_cm3": 6.32, "formation_energy_eV_per_atom": -1.257, "band_gap_eV": 1.31, "least_direct_gap_eV": 1.31, "magnetic_order": "antiferromagnetic", "net_spin_moment_μB_per_formula_unit": 0.0, "largest_atomic_spin_moment_μB": 6.87}, "measured": ["Measured at 153 K: a = 4.276 Å, b = 15.877 Å and c = 11.114 Å (Mitchell et al., Inorganic Chemistry, 2003; COD 4313801). The relaxed volume is 1.3% larger. In the measured cell, the relaxed fractional coordinates put every atom within 0.09 Å of its measured place."], "notes_on_the_results": {"notes": ["Relaxed CsGdHgSe₃: space group Cmcm, 12 atoms in the primitive cell, 31.85 Å³ per atom, 6.32 g/cm³", "Neighbours: Cs has 8 Se (2 at 3.66, 4 at 3.81 and 2 at 3.86 Å). Gd has 6 Se (4 at 2.91 and 2 at 2.94 Å) [GdSe₆ octahedron, angles 85 to 95°]. Hg has 4 Se (2 at 2.60 and 2 at 2.72 Å) [HgSe₄ tetrahedron, angles 104 to 122°]. Se1 has 2 Hg at 2.72 Å, 2 Gd at 2.94 Å and 2 Cs at 3.66 Å. Se2 has 1 Hg at 2.60 Å, 2 Gd at 2.91 Å and 3 Cs (2 at 3.81 and 1 at 3.86 Å). The shortest Gd–Hg distance is 3.55 Å.", "Formation energy: −1.257 eV per atom, from bcc Cs (space group Im-3m), hcp Gd (space group P6_3/mmc, antiferromagnetic in AM05, unlike the real metal), solid Hg (space group R-3m) and trigonal Se (space group P3_121).", "Magnetism: antiferromagnetic, with no net moment. Spins are opposed in all of the Gd–Gd pairs at 4.28 Å and in all at 5.52 Å. The spins form alternating (112) layers, 3.3 Å apart. The moments within atomic spheres, whose radii are about 0.4 of each atom's shortest bond and so grow with it, are Gd ±6.87 μB.", "This is the lowest state found from nine collinear starts. On the structure relaxed from parallel spins, rougher runs with fewer k-points give the states these energies in meV per Gd, by the share of Gd–Gd pairs that are opposed: all at 4.28 Å, half at 5.52 Å and half at 8.37 Å, −6.0; this order (all at 4.28 Å, all at 5.52 Å and half at 8.37 Å), −5.7; all at 4.28 Å, none at 5.52 Å and half at 8.37 Å, −3.9; none at 4.28 Å, all at 5.52 Å and none at 8.37 Å, −2.1; parallel, 0. With the full k-points, and relaxed only where that promised a gain, this state lies 5.0 meV per Gd below parallel spins. Relaxing this order promised next to no gain, so its structure is the one to which the parallel start relaxed. The order that is lowest in the list ends 1.0 meV per Gd above this one. The list leaves out further states, from −2.0 up.", "Band gap (AM05): 1.31 eV, direct. That is in the zone of the magnetic cell, which is twice as large as the crystal's primitive cell and folds its bands."]}, "run_times": {"this_calculation": ["VASP, AM05 single point, 7 runs (12 atoms, spin-polarised): from 59 s (16 k-points, light settings) to 5.8 min (80 k-points) on 16 vCPUs, summing to 18 min.", "VASP, AM05 single point, 11 runs (24 atoms, spin-polarised): from 5.3 min to 34 min (both of those: 12 k-points, light settings) on 32 vCPUs, summing to 2.7 h.", "The learned potential PET-OMat, finite-difference Hessian to precondition DFT's relaxation, 2 runs: 9 s (24 atoms) and 14 s (12 atoms) on 4 vCPUs (AMD EPYC).", "VASP, AM05 relaxation (12 atoms, 20 k-points, spin-polarised, 3 steps): 7.8 min on 16 vCPUs (AMD EPYC).", "VASP, AM05 relaxation, 2 runs (24 atoms, 12 k-points, spin-polarised): 12 min (3 steps) and 27 min (6 steps) on 32 vCPUs (AMD EPYC).", "VASP, AM05 single point with band energies (24 atoms, 40 k-points, bands at 103 k-points, spin-polarised): 38 min on 32 vCPUs (AMD EPYC).", "Together these used 133 vCPU-hours."]}}